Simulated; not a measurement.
{"formula": "SrCo2Sb2", "space_group": "I4/mmm", "property": "optical response and colour of a metal", "method": {"name": "r²SCAN", "program": "dft", "known_error": "In our tests on 21 metals, its reflectance near 633 nm missed the measured one by 4 percentage points in the median, but by 19 to 28 in copper, TiN and AuAl₂, and in an earlier test by 38 in VN."}, "notes": ["The spectrum is that of independent particles, without local fields or spin–orbit coupling. The free electrons' damping isn't calculated, but taken as 0.1 eV. The transitions between bands are smeared by 0.1 eV, and their lifetimes, which would smooth peaks and dips, are left out.", "A reflectance is a flat surface's at normal incidence, and the colour is that of its mirror reflection in daylight. They and ε are means over polarisations. The film is free-standing and has that mean ε, and the sunlight is AM1.5G. The sphere is far smaller than the wavelength, and a value for a range is a mean over photon energy. The dip is the lowest clear local minimum from 390 to 750 nm, and its place is only rough.", "These are the figures of the magnetic order that is given, and can change much with that order. The plasma energy and colour can be far off if the moments are false.", "The lowest plasmon is taken as the first energy at which ε₁ rises through zero with an ε₂ under 2, or under 5 if that zero is sharp. The strongest peak of energy loss can lie far higher. Over 8 eV ε₁ often grazes zero, so the plasmon can be many eV wide, and another zero could have counted. Its energy hasn't been tested against measurement.", "The remaining notes are on the crystal's structure and ground state.", "r²SCAN puts the magnetic metals Cr, Fe and Co too low in energy beside many of their compounds, so one that has been made can seem unstable, most of all where that element is among its competing phases.", "r²SCAN can give a metal moments that are too large, or that the real one lacks, and can choose the wrong order."], "values": {"unscreened_plasma_energy_of_free_electrons_eV": 3.92, "least_unscreened_plasma_energy_over_polarisations_eV": 3.75, "polarisation_of_plasmon_and_onset": "along c", "lowest_plasmon_eV": 15.22, "interband_onset_eV": null, "reflectance_percent": {"450 nm": 34, "550 nm": 43, "633 nm": 46, "650 nm": 48}, "permittivity_at_633_nm": {"ε1": 0.24, "ε2": 13}, "dip_in_reflectance": {"wavelength_nm": 410, "reflectance_percent": 32}, "interband_ε2": {"0.5 eV": 24, "0.75 eV": 19, "1 eV": 13, "1.25 eV": 15, "1.5 eV": 16, "2 eV": 12, "3 eV": 7.6, "5 eV": 7.3}, "colour_CIELAB": {"L*": 71, "a*": -1, "b*": 11, "C*": 11}, "sunlight_absorbed_by_an_opaque_piece_percent": 52, "daylight_through_a_10_nm_film_percent": 38, "width_of_hyperbolic_range_eV": 0.0, "absorption_of_a_small_sphere_in_water_um2_per_um3": {"400 to 700 nm": 21, "700 to 1350 nm": 8.1}, "mean_interband_ε2_from_800_to_2500_nm": 17}, "structure": {"cell": {"a": 4.384, "c": 11.01}, "sites": [["Sr", "2a", 0, 0, 0], ["Co", "4d", 0, 0.5, 0.25], ["Sb", "4e", 0, 0, 0.3583]], "relaxed_in": "r²SCAN", "starting_structure": "a calculated one from the Alexandria database"}, "ground_state": {"method": "r²SCAN", "program": "dft", "energy_above_hull_meV_per_atom": 159, "magnetic_order": "ferromagnetic"}, "notes_on_the_results": {"notes": ["The free electrons' plasma energy is 3.92 eV (3.7 across c and 4.2 along c). The plasmon is given for light polarised along c, where the crystal conducts best. That polarisation's ε₁ first rises through zero at 1.10 eV, but with an ε₂ of 16 that is too damped to count as a plasmon. The lowest zero that is sharp, or has little loss, is the plasmon at 15.22 eV.", "Up to 8 eV, the mean ε₂ of the transitions between bands has local peaks of 16 at 1.6 eV, 11 at 3.8 eV and 8.1 at 6.6 eV. For light polarised along c, the ε₂ of the transitions between bands is already over 1 at 0.3 eV, the lowest energy that is looked at, so no onset is given. A clear window, in which it stays under 1 just above the plasmon, is looked for only where the plasmon lies under 5 eV.", "At 633 nm, by axis, ε is 0.77 + 15i across c and −0.83 + 9.1i along c. Depending on the polarisation, it reflects 48% across c and 43% along c, a contrast of 6 points by the unrounded values.", "The absorption of a small sphere of it in water has no strong, clear peak between 0.5 and 5 eV, but rises to 55 μm² per μm³ by 5 eV. The sphere's plasmon needs ε₁ near −3.5 and a small ε₂.", "From 4.86 eV to 5.98 eV, ε₁ is negative for one polarisation and positive for another, and that is the widest of several such stretches. But to count as hyperbolic it has to be larger in size than ε₂ in both, and no such range is 0.05 eV wide. Within that stretch it comes nearest at 5.28 eV, where ε is 1.4 + 5.4i across c and −1.6 + 8.3i along c."]}, "run_times": {"this_property": ["r²SCAN single point with independent-particle optics (5 atoms, 864 k-points, 85 bands, k·p interpolation between the k-points, spin-polarised): 68 s on 4 vCPUs (AMD EPYC)."]}}